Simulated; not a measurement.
{"formula": "CaLaMo2O6", "space_group": "Pm", "property": "altermagnetism and spin splitting", "method": {"name": "r²SCAN+U (U = 2.7 eV on Mo)", "program": "dft", "known_error": "Its classing of a given order agreed with a second analysis for all 137 antiferromagnets in our tests, so it is as sure as the calculated order and structure."}, "notes": ["In the calculated order, spins are parallel out to 3.96 Å, and opposed in all of the Mo1–Mo2 pairs at 3.99 Å and in all of the Mo1–Mo1 pairs at 4.04 Å. An element's sites are numbered as they come in the structure. The real crystal's pattern can be another.", "The remaining notes are on the crystal's structure and ground state.", "The gap in r²SCAN+U may be too narrow, but a U on Mo or W can also open a gap in a crystal that is really a metal.", "r²SCAN+U can choose the wrong magnetic order, or give one to a crystal that really has none.", "With a U, an order of the d orbitals can distort a crystal far more than it really does."], "values": {"is_altermagnet": false, "largest_spin_moment_within_a_sphere_μB": 1.65, "best_other_order_less_best_altermagnet_meV_per_magnetic_atom": -3.6}, "structure": {"cell": {"a": 5.556, "b": 8.093, "c": 5.689, "beta": 90.42}, "sites": [["Ca", "1a", 0, 0, 0], ["Ca", "1b", 0.4977, 0.5, 0.3966], ["La", "1a", 0.4814, 0, 0.4959], ["La", "1b", 0.9771, 0.5, 0.9053], ["Mo", "2c", 0.4853, 0.2493, 0.95], ["Mo", "2c", 0.9858, 0.2506, 0.4489], ["O", "1a", 0.5889, 0, 0.9151], ["O", "1a", 0.8933, 0, 0.4076], ["O", "1b", 0.0898, 0.5, 0.4852], ["O", "1b", 0.3922, 0.5, 0.9892], ["O", "2c", 0.1779, 0.1945, 0.7395], ["O", "2c", 0.2729, 0.2001, 0.2481], ["O", "2c", 0.693, 0.3013, 0.647], ["O", "2c", 0.7871, 0.3039, 0.1632]], "relaxed_in": "r²SCAN+U (U = 2.7 eV on Mo)", "starting_structure": "a guess, made by putting other elements into another crystal's structure, and relaxing or resizing it with learned potentials"}, "ground_state": {"method": "r²SCAN+U", "program": "dft", "energy_above_hull_meV_per_atom": 9, "magnetic_order": "antiferromagnetic"}, "notes_on_the_results": {"notes": ["It isn't an altermagnet, since a translation takes one spin's atoms to the other's, which makes the two spins' bands the same at every k-point. Of the orders that were searched, the best altermagnet lies 3.6 meV per Mo higher.", "The remaining notes are on the crystal's structure and ground state.", "The crystal's relaxation began in space group Pmn2_1 with 20 atoms in the primitive cell, and didn't keep that symmetry."]}}